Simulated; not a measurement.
{"property": "capture of carriers at a defect's level", "host": "monoclinic HfO₂", "formula": "HfO2", "space_group": "P2_1/c", "defect": "S on a site of O", "symbol": "S_O", "level": "(+6/+5)", "lies_on": "site 2 of O's 2 kinds (3 Hf at a mean 2.08 Å in the crystal)", "method": "Every value is calculated by DFT, and not measured, in our plane-wave PAW DFT code. Each is under its method's name: the screened hybrid HSE06; DD-r²SCAN, which is r²SCAN with a share of 1/ε∞ = 0.22 of unscreened exact exchange; the middle-range hybrid HISS; or plain r²SCAN, whose gap is too narrow. The cell has 144 sites, on r²SCAN's lattice, with one mean-value k-point and smooth cutoffs centred on 510 eV (HSE06 and HISS) and 540 eV (DD-r²SCAN and r²SCAN). Each charge's start came from a search of many sites, shapes and spins in r²SCAN and HSE06, on an earlier build. HSE06 relaxed those starts. To find two states that a downhill path joins, one charge's structure is then given the other charge and relaxed. Each method relaxed both states at those spins, and followed each along the line through the minima, with closed shells kept unpolarised. Lower electronic states were searched for at both minima's structures, and not at the other points. The points take a looser SCF tolerance than the default, which moved a test's energy by under 0.2 meV. Where the carrier leaves its orbital on the defect, the difference of the two curves is extended as a straight line. Levels have Kumagai and Oba's correction (Phys. Rev. B 89, 195205), and count from that method's own band edges. The ions beyond the cell are added, as a second vibration that a point charge displaces, to the relaxation energies, Huang–Rhys factors, light, barriers and cross-sections. Cross-sections follow Alkauskas, Yan and Van de Walle (Phys. Rev. B 90, 075202), on each method's anharmonic curves. All take HSE06's electron–phonon coupling with the bands within 26 meV of the edge, uncorrected for the cell's charge, and a point charge's Sommerfeld factor at HSE06's harmonic mean mass. That analysis is by our own code. There is no spin–orbit coupling, dispersion term, vibrational entropy or narrowing of the gap by vibrations.", "lab_check": {"result": "This kind missed most of the marks that were set before it was compared with measurements. Only its levels passed. The figures are HSE06's, mostly for Si, Ge and GaN, and no gate oxide or silicon nitride was checked.", "levels": "Passed in HSE06 and DD-r²SCAN, and missed in the other two. 55 of 57 were found, and missed by 0.13 eV on average (10% of the gap), and by up to 0.67. DD-r²SCAN's missed by 0.13, HISS's by 0.18 and r²SCAN's by 0.28. Differences within a host missed by 0.14 eV, which is 90% of their mean size, though those over 0.2 eV had the right sign in 93% of pairs. The only three in oxides (Ga₂O₃ and ZnO) were all about 0.4 eV too shallow (34 to 71% of their depth). HSE06's gaps of GaN and AlN are 8% too narrow, and the other hybrids' 5 to 16% too wide. Oxides' gaps may be further off.", "relaxation_energies": "Missed. 20 were too large by 0.17 eV on average (53% of the measured mean), as an offset and not a factor, and the other hybrids' were larger still. In GaN about 0.07 eV of that comes from how the measured ones are defined. Changes within a host were good to 28%, and those over 0.1 eV had the right sign in 96% of pairs. Ten phonon energies were 37% too low, largely as they leave out the ions beyond the cell.", "light": "Missed. All 16 energies were too low, by 0.45 eV on average (17%; DD-r²SCAN's missed by 12% and HISS's by 11%) and by up to 1.3 in ZnO, though changes over 0.2 eV within a host all had the right sign. Ten widths in GaN were within 11% on average, but their order was unreliable.", "cross_sections": "Missed badly. 30 of 44 got a value. The 16 that release under three times their relaxation energy were off by a median factor of 10, and by up to 10⁵. The other 14 were off by a median factor of about 6,000, and by up to 10¹⁰ or more, nearly all too low, as were all 7 at attractive centres.", "barriers": "Missed. The cross-sections' own had a value for only 11, which missed by 0.02 eV on average, or as much as their size. Of the 16 classical barriers on the curves, 8 were under 0.1 eV, and the rest were 0.12 to 2.3 eV. So a high barrier or a small cross-section here doesn't show that the real capture is slow."}, "known_error": "A random sample, of 69 levels of 25 defects, was repeated in HSE06 in a cell about twice as large, at one k-point. In gaps over 2 eV the levels moved by 0.3% of the gap on average, the relaxation energies by 1.5% of their mean and the barriers by 5% of theirs. In narrower gaps those were 1.3%, 7% and 27%, the last mostly in a few cases. Cross-sections typically moved under twofold, but at worst by over 10⁵ (in Ge). By the later, fuller set of those repeats, about one in nine distances between the minima, and one in seven Huang–Rhys factors, moved by 10% or more. Searching 26 crossings in all coordinates changed their barriers by about 20% of their mean, and lowered 5 by over 0.1 eV. In a small cell, VASP's HSE06 repeated 172 sums of the two relaxation energies to 0.3% of their mean in the wider gaps, and to 0.5% in the narrower. In one more it ended in another electronic state, and was 55% higher. A barrier that rests on an extended curve is rough. Searching 61 defects again, with three times the random moves, found a lower state at 7 of their 183 stable charges (4%).", "definitions": "Q is the mass-weighted distance along the straight line from the higher charge's minimum (x = 0) to the lower's (x = 1). A charge's relaxation energy is its energy at the other's structure above its own minimum. Its phonon energy is from the cell's curvature along Q about that minimum, and its Huang–Rhys factor counts the phonons in its relaxation. A barrier on the curves is the least classical energy at which the two states meet, with the carrier at its band's edge. Tunnelling or a crossing off the line can make a real activation energy far lower, and a repulsive centre's field adds to it. Marcus's is (released − λ)²/4λ, for the mean relaxation energy λ, where the two are within twofold. A capture is inverted if it releases more than the final charge's relaxation energy. Light's energies are vertical ones, between the level and that band's edge. They're given where they lie in the gap and both charges keep the carrier on the defect, and don't show that it glows. A width is at half height, for a Gaussian. It takes one vibration along the line for all those in the cell, and so is narrower than they would give wherever soft and stiff ones both take part. A cross-section is for direct capture by many phonons alone, into one final structure, and is the coefficient over √(3kT/m), with the density-of-states mass. It leaves out capture through excited or hydrogen-like states, other vibrations, Auger capture and light, so a real one can be far larger. The carrier is taken to be in its band, though many oxides trap holes by themselves. A host's atom between the sites, with an empty site beside it, has sometimes just swung aside by about 1 Å, with its bonds whole. A small v is a vacancy.", "notes_with_values_in_HSE06_unless_they_name_another_method": ["In this host HSE06 traps a hole with no defect, about 0.11 eV from its band's edge. So a defect binds one only by as much as its level is deeper than that.", "Some of these results are doubtful; see the notes after them."], "band_gap_eV": {"HSE06": 5.72, "DD-r²SCAN": 6.58, "HISS": 6.58, "r²SCAN": 4.59}, "level_above_valence_band_eV": {"HSE06": 1.03, "DD-r²SCAN": 1.41, "HISS": 1.65, "r²SCAN": 0.05}, "distance_between_the_minima_u½Å": {"HSE06": 5.79, "DD-r²SCAN": 5.85, "HISS": 5.9, "r²SCAN": 5.78}, "longest_move_of_an_atom_Å": {"HSE06": 0.78, "DD-r²SCAN": 0.79, "HISS": 0.78, "r²SCAN": 0.79}, "part_of_each_relaxation_energy_from_ions_beyond_the_cell_eV": 0.28, "states": [{"charge": 6, "net_spin_μB": 0, "structure_in_HSE06": "One S lies between the sites, with 3 O at 1.50 to 1.53 Å and 4 Hf at 2.52 to 3.13 Å. A 3-fold site of O is empty, 2.11 Å from the S. Of the host's other atoms, these have drawn apart: Hf–O from 2.14 to 3.12 Å and Hf–O from 2.05 to 2.89 Å.", "relaxation_is_a_rough_one_from_an_extended_curve_in": "r²SCAN", "relaxation_energy_eV": {"HSE06": 2.18, "DD-r²SCAN": 2.3, "HISS": 2.64, "r²SCAN": 1.56}, "phonon_energy_meV": {"HSE06": 36, "DD-r²SCAN": 36, "HISS": 37, "r²SCAN": 35}, "Huang_Rhys_factor": {"HSE06": 56.0, "DD-r²SCAN": 59.0, "HISS": 67.0, "r²SCAN": 39.0}}, {"charge": 5, "net_spin_μB": 1, "structure_in_HSE06": "One S lies between the sites, with 3 O at 1.57 to 1.78 Å and 4 Hf at 2.52 to 3.14 Å. A 3-fold site of O is empty, 1.94 Å from the S.", "relaxation_energy_eV": {"HSE06": 2.69, "DD-r²SCAN": 2.8, "HISS": 2.85, "r²SCAN": 2.71}, "phonon_energy_meV": {"HSE06": 36, "DD-r²SCAN": 36, "HISS": 36, "r²SCAN": 35}, "Huang_Rhys_factor": {"HSE06": 70.0, "DD-r²SCAN": 74.0, "HISS": 74.0, "r²SCAN": 73.0}}], "electron_capture": {"reaction": "S_O(+6) + e⁻ → S_O(+5)", "centre": "attractive", "energy_released_eV": {"HSE06": 4.69, "DD-r²SCAN": 5.17, "HISS": 4.92, "r²SCAN": 4.53}, "barrier_on_the_curves_eV": {"HSE06": "not found, as the level stops moving", "DD-r²SCAN": "not found, as the level stops moving", "HISS": "not found, as the level stops moving", "r²SCAN": "not found, as the level stops moving"}, "Marcus's_barrier_eV": {"HSE06": 0.52, "DD-r²SCAN": 0.67, "HISS": 0.43, "r²SCAN": 0.67}, "emitted_light_eV": {"HSE06": 1.99, "DD-r²SCAN": 2.37, "HISS": 2.07, "r²SCAN": 1.82}, "no_cross_section": "The curves give none."}, "hole_capture": {"reaction": "S_O(+5) + h⁺ → S_O(+6)", "centre": "repulsive", "energy_released_eV": {"HSE06": 1.03, "DD-r²SCAN": 1.41, "HISS": 1.65, "r²SCAN": 0.05}, "Marcus's_barrier_eV": {"HSE06": 0.2, "DD-r²SCAN": 0.13, "HISS": 0.11, "r²SCAN": 0.51}, "absorbed_light_that_frees_the_carrier_eV": {"HSE06": 3.73, "DD-r²SCAN": 4.21, "HISS": 4.51, "r²SCAN": 2.76}, "doubts_on_the_cross_section": "In DD-r²SCAN and HISS the curves cross close to the minimum at which the coupling was taken, where a coupling that is linear in the move vanishes, so the cross-section may be off tenfold or more, mostly by being too small. A point charge overstates the repulsion of so heavy or weakly screened a carrier.", "direct_multiphonon_cross_section_at_300_K_cm²": {"HSE06": "under 1e-24", "DD-r²SCAN": "under 1e-24", "HISS": "under 1e-24", "r²SCAN": "under 1e-24"}, "in_HSE06": {"coupling_eV_per_u½Å": 0.076, "coupling_taken_at": "S_O(+5)", "Sommerfeld_factor_at_300_K": 1.5e-11}}, "agreement_between_methods": {"the_level_lies": {"in the gap's lower half": "HSE06, DD-r²SCAN, HISS and r²SCAN"}, "the_electron's_capture_is": {"inverted": "HSE06, DD-r²SCAN, HISS and r²SCAN"}, "the_hole's_capture_is": {"not inverted": "HSE06, DD-r²SCAN, HISS and r²SCAN"}, "range_of_λ_among_the_hybrids_as_percent_of_its_mean": 12}, "atoms_in_HSE06": {"orbital_that_takes_the_carrier": "By Löwdin's projections at x = 0.43 and one k-point, which can make like atoms differ, it has 42% on S1 (mostly p), 14% on O2 (mostly p) and 13% on O1 (mostly p), and 1% on the half of the atoms that is furthest from the defect.", "bonds_and_near_distances_that_change_most_Å_from_+6_to_+5": ["O1–Hf6 2.944 → 3.578", "Hf3–O1 2.892 → 2.287", "Hf5–O2 3.116 → 2.512", "Hf2–S1 3.757 → 3.454", "O1–S1 1.504 → 1.783", "Hf4–S1 3.133 → 3.351"], "columns": "atom | place at x = 0, in Å from the defect's middle | move to x = 1, in Å | moments at x = 0 and 1, in μB | Bader charges likewise", "nearest_atoms": ["S1 | 0.10 0.98 -0.37 | 0.20 -0.23 -0.02 | 0.00 0.44 | 2.66 1.61", "O1 | 1.00 1.17 0.82 | -0.55 0.42 0.36 | 0.00 0.11 | -1.42 -1.25", "O2 | 0.46 -0.10 -1.36 | -0.17 0.09 -0.50 | 0.00 0.13 | -1.42 -1.29", "O3 | 0.60 2.19 -1.18 | 0.09 -0.07 0.09 | 0.00 0.08 | -1.41 -1.34", "Hf1 | -0.96 -1.89 -1.56 | -0.01 0.04 -0.04 | 0.00 0.00 | 2.75 2.74", "Hf2 | 1.85 -2.17 0.68 | -0.03 0.01 -0.01 | 0.00 0.01 | 2.74 2.73", "O4 | -2.27 -0.60 -0.45 | 0.02 0.01 0.01 | 0.00 0.01 | -1.41 -1.41", "O5 | -0.51 -0.18 2.58 | 0.03 -0.09 0.10 | 0.00 0.00 | -1.37 -1.36", "O6 | 0.85 -2.62 -1.14 | -0.02 0.05 0.01 | 0.00 0.00 | -1.36 -1.37", "O7 | -2.08 2.07 -0.29 | 0.08 -0.05 -0.01 | 0.00 0.03 | -1.38 -1.38", "Hf3 | -1.80 0.58 1.23 | 0.18 0.03 0.01 | 0.00 0.03 | 2.65 2.68", "O8 | 0.41 -3.40 1.37 | 0.00 -0.01 0.01 | 0.00 0.00 | -1.36 -1.36", "O9 | 2.80 -0.53 -0.56 | -0.05 0.00 -0.03 | 0.00 0.06 | -1.39 -1.38", "Hf4 | -1.02 3.66 -1.55 | 0.04 -0.03 0.01 | 0.00 0.01 | 2.76 2.77", "Hf5 | -0.45 0.61 -4.25 | 0.01 -0.01 0.07 | 0.00 0.00 | 2.77 2.79", "Hf6 | 3.86 0.54 1.07 | 0.00 0.01 -0.01 | 0.00 0.00 | 2.79 2.78"]}, "curves_in_HSE06": {"columns": "x | Q in u½Å | the cell's energy in eV above its own minimum, of S_O(+6) | of S_O(+5). Brackets mark a point that the curve leaves out, as one charge's electrons are changing their state there or before it, and a dash one that wasn't obtained.", "points": ["-0.58 | -3.36 | 2.604 | –", "-0.44 | -2.55 | 1.417 | (4.092)", "-0.30 | -1.76 | 0.627 | 3.350", "-0.18 | -1.04 | 0.201 | 2.829", "0.00 | 0.00 | 0.000 | 2.410", "0.14 | 0.83 | 0.094 | 2.233", "0.29 | 1.65 | 0.327 | 1.990", "0.43 | 2.48 | 0.630 | 1.499", "0.57 | 3.31 | 0.950 | 0.907", "0.71 | 4.13 | 1.257 | 0.415", "0.86 | 4.96 | 1.559 | 0.105", "1.00 | 5.79 | 1.900 | 0.000", "1.17 | 6.74 | (2.377) | 0.143", "1.34 | 7.74 | (2.989) | 0.600", "1.52 | 8.78 | (3.810) | 1.399", "1.70 | 9.86 | – | 2.603"]}, "host_crystal": {"primitive_cell_Å": ["5.1136 0.0000 -0.0068", "0.0000 5.1816 0.0000", "-0.8647 0.0000 5.2237"], "supercell_matrix": [[-1, 2, -1], [1, 2, 1], [2, -1, -1]], "nearest_image_Å": 12.4, "means_over_directions_in_r²SCAN": {"optical_permittivity": 4.55, "static_permittivity": 17.6, "mean_longitudinal_optical_phonon_meV": 83}, "masses_of_one_band_and_valley_in_HSE06": {"electron": {"density_of_states": 1.6, "harmonic_mean": 1.3}, "hole": {"density_of_states": 3.1, "harmonic_mean": 2.7}}}, "notes_on_the_results": {"notes_with_values_in_HSE06_unless_they_name_another_method": ["This S_O(+6) lies 0.71 eV above the lowest that was found at that charge, and so is metastable. The level between the two charges' lowest states is at 1.74 eV from the valence band's edge.", "In S_O(+6), S has left its site.", "The search for starts, in HSE06 or r²SCAN, met a state well under its own lowest S_O(+6), at this charge or another, in which the host had rearranged further or another defect had formed. That state wasn't taken as a start.", "In S_O(+5), S has left its site.", "S_O(+5) is never the lowest charge (a negative U), by at least 0.71 eV: +6 and +4 are equal at 1.03 eV from the valence band's edge.", "In HSE06, DD-r²SCAN, HISS and r²SCAN the charge correction of S_O(+6) is large or fits poorly, so the level is less sure.", "In HSE06, DD-r²SCAN, HISS and r²SCAN the charge correction of S_O(+5) is large or fits poorly, so the level is less sure.", "In HSE06, DD-r²SCAN, HISS and r²SCAN the level stops moving along the line before it reaches the conduction band. An excited state, which an extended curve may follow, or other motions could still take it there, so this doesn't show that electrons are captured slowly.", "In HSE06, DD-r²SCAN, HISS and r²SCAN an atom moves by over 0.6 Å, so one straight vibration describes the change only roughly."]}, "run_times": ["HSE06 relaxation and search for lower electronic states in our DFT code, 4 runs (144 atoms): 34 to 48 s each on one H200.", "HSE06 in our DFT code: both charges' relaxations, the points of both curves, and the searches for lower electronic states (144 atoms): 283 s on one H200.", "HSE06 relaxation of the perfect supercell, and band edges in the primitive cell, in our DFT code (144 atoms): 19 s on one H200.", "HSE06 electron–phonon couplings with the band edges in our DFT code (144 atoms): 152 s on one H200.", "DD-r²SCAN in our DFT code: both charges' relaxations, the points of both curves, and the searches for lower electronic states (144 atoms): 393 s on one H200.", "DD-r²SCAN relaxation of the perfect supercell, and band edges in the primitive cell, in our DFT code (144 atoms): 17 s on one H200.", "HISS in our DFT code: both charges' relaxations, the points of both curves, and the searches for lower electronic states (144 atoms): 362 s on one H200.", "HISS relaxation of the perfect supercell, and band edges in the primitive cell, in our DFT code (144 atoms): 49 s on one H200.", "r²SCAN in our DFT code: both charges' relaxations, the points of both curves, and the searches for lower electronic states (144 atoms): 1,291 s on 32 vCPUs (AMD EPYC).", "r²SCAN relaxation of the perfect supercell, and band edges in the primitive cell, in our DFT code (144 atoms): 20 s on 32 vCPUs (AMD EPYC)."]}